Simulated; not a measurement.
{"formula": "Li2PbUO6", "space_group": "R3", "property": "relaxed structure and formation energy", "method": {"name": "r²SCAN", "program": "dft", "known_error": "On compounds of Pa to Cm in our tests, with or without rVV10, it missed over 50 measured formation enthalpies by 0.07 to 0.08 eV per atom and 147 volumes by 2.2% on average. Its competing phases and elements may have used any of our builds. Put on one zero, their energies agreed within 0.13 meV per atom in nine of ten, but about one magnetic run in fifty ended in another state."}, "notes": ["The values with spin–orbit coupling rest on a further run, with no atom moved. All the others leave it out. With Pa to Cm we haven't tested the coupling's effect on the formation energy against measurement, and it can differ much between functionals and between programs.", "The hull is built from a list of measured and predicted phases of these elements, in the same method. Most of those were relaxed by a learned potential and then loosely by DFT, which in a few left the potential's cell as it was.", "In our tests the cohesive energies of Th to Cm missed by up to 1 eV per atom.", "Without spin–orbit coupling, which lowers free atoms of Tl, Pb, Bi and Po, the cohesive energy is too high.", "A label such as Li1 counts that element's sites, in the structure's order.", "The formation energy is relative to bcc Li, fcc Pb, α-U and O₂ molecules.", "Our list of phases has no other structure of this formula, so none was compared.", "Uranium has no stable isotope, so this crystal is radioactive.", "Where empty 5f levels set the gap, that in r²SCAN can be far narrower than a hybrid functional's, and we haven't tested it against measurement.", "With spin–orbit coupling a gap in r²SCAN is usually too narrow, so it needn't be nearer the real one than the gap without."], "values": {"formation_energy_eV_per_atom": -2.293, "energy_above_hull_meV_per_atom": 40, "cohesive_energy_eV_per_atom": 5.14, "band_gap_eV": 1.81, "gap_is_direct": false, "least_direct_gap_eV": 2.14, "density_g_per_cm3": 7.58, "volume_Å3_per_atom": 12.15, "magnetic_order": "none", "formation_energy_with_spin_orbit_eV_per_atom": -2.294, "band_gap_with_spin_orbit_eV": 1.66, "least_direct_gap_with_spin_orbit_eV": 1.82, "dimensions_of_bonding": 3, "is_polar": true, "nearest_neighbours_Å": {"Li–O": 1.98, "U–O": 2.07, "Pb–O": 2.15}, "neighbours": {"Li1": "6 O (3 at 1.98 and 3 at 2.47 Å) [LiO₆ octahedron, uneven bonds, angles 73 to 112°]", "Li2": "6 O (3 at 1.98 and 3 at 2.56 Å) [LiO₆ octahedron, uneven bonds, angles 68 to 113°]", "Pb": "6 O (3 at 2.15 and 3 at 2.19 Å) [PbO₆ octahedron, angles 84 to 95°]", "U": "6 O (3 at 2.07 and 3 at 2.09 Å) [UO₆ octahedron, angles 86 to 95°]", "O1": "2 Li at 1.98 and 2.47 Å, 1 U at 2.07 Å and 1 Pb at 2.19 Å", "O2": "2 Li at 1.98 and 2.56 Å, 1 U at 2.09 Å and 1 Pb at 2.15 Å"}, "shortest_distances_of_other_pairs_Å": {"Li–U": 3.17, "Li–Pb": 3.18, "Li–Li": 3.88, "Pb–U": 3.92}, "lowest_mixture_of_other_formulas": [{"formula": "Li2UO4", "space_group": "Pnma", "share_of_atoms": 0.7, "formation_energy_eV_per_atom": -2.919, "structure_is_from": "the Materials Project"}, {"formula": "PbO2", "space_group": "P4_2/mnm", "share_of_atoms": 0.3, "formation_energy_eV_per_atom": -0.964, "structure_is_from": "the Materials Project"}], "energy_above_that_mixture_meV_per_atom": 40}, "structure": {"cell": {"a": 5.358, "c": 14.667}, "sites": [["Li", "3a", 0, 0, 0], ["Li", "3a", 0, 0, 0.493], ["Pb", "3a", 0, 0, 0.2166], ["U", "3a", 0, 0, 0.7145], ["O", "9b", 0.0245, 0.6838, 0.789], ["O", "9b", 0.0299, 0.3564, 0.2936]], "relaxed_in": "r²SCAN", "before_relaxation": {"source": "a calculated one from the Alexandria database", "space_group": "R3", "cell": {"a": 5.433, "c": 14.824}, "sites": [["Li", "3a", 0, 0, 0], ["Li", "3a", 0, 0, 0.4913], ["Pb", "3a", 0, 0, 0.2149], ["U", "3a", 0, 0, 0.7124], ["O", "9b", 0.0266, 0.688, 0.7866], ["O", "9b", 0.0333, 0.3581, 0.2923]]}}, "notes_on_the_results": {"notes": ["DFT reaches this structure both by itself and after a learned potential has taken the relaxation's first steps. No distortion of lower symmetry was looked for, except any that an order of spins or orbitals brings, so the crystal may be unstable against one.", "Through its 6 O, Li1 shares a face with 1 Pb, edges with 3 U, and corners with 6 Li (Li–O–Li 121 to 124°) and 3 Pb. Through its 6 O, Li2 shares a face with 1 U, edges with 3 Pb, and corners with 6 Li (Li–O–Li 121 to 124°) and 3 U. Through its 6 O, Pb shares a face with 1 Li, edges with 3 Li, and corners with 3 Li and 6 U. Through its 6 O, U shares a face with 1 Li, edges with 3 Li, and corners with 3 Li and 6 Pb.", "No moments survive from a start with parallel spins.", "The band gap is indirect, from the zone-boundary point k = (0.5, 0, 0.5) to the zone-boundary point k = (0, 0, 1.5). The least direct gap lies at a point near k = (0.09, 0.03, 1.46). Here k is in the reciprocal axes of the conventional cell."]}, "run_times": {"relaxation_and_ground_state": ["The learned potential PET-OMat, first guess at the structure, which DFT may not use (10 atoms): 7 s on 4 vCPUs (Intel Xeon).", "r²SCAN single point, 4 runs (10 atoms): from 6 s (4×4×4 k-mesh) to 15 s (7×7×7 k-mesh) on 4 vCPUs (Intel Xeon), summing to 45 s.", "r²SCAN relaxation, 2 runs (10 atoms): 22 s (4×4×4 k-mesh, 5 steps) and 56 s (98 k-points, 11 steps) on 4 vCPUs (Intel Xeon).", "r²SCAN single point with band energies, 3 runs (10 atoms, 98 k-points): from 9 s (bands at 22 k-points) to 16 s (bands at 92 k-points) on 4 vCPUs (Intel Xeon), summing to 35 s.", "r²SCAN+SOC single point with band energies (10 atoms, 4×4×4 k-mesh, bands at 11 k-points): 14 s on 4 vCPUs (Intel Xeon).", "r²SCAN+SOC single point with band energies (10 atoms, 4×4×4 k-mesh, with a search for the band edges over many further k-points): 7 s on 16 vCPUs (Intel Xeon).", "Together these used 14 vCPU-minutes."]}}